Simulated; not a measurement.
{"formula": "Y3MgAg", "space_group": "Cmcm", "property": "electric field gradients and quadrupole couplings", "method": {"name": "r²SCAN", "program": "dft", "known_error": "These runs use the DFT code's usual PAW data, as the ground state did."}, "notes": ["The gradients are for atoms at rest. Vzz is the tensor's principal value of largest size. A coupling is the size of eQVzz/h, for the isotope's tabulated quadrupole moment Q (Stone, IAEA, INDC(NDS)-0833, 2021). A site's number counts its element's sites in the structure's order.", "The gradients are those of the magnetic state, whose order, uneven filling of the orbitals or slight distortion can give a site a gradient or an asymmetry that the structure's symmetry forbids. Where it makes a site's atoms differ, the largest is given. An NQR line leaves out the hyperfine field of that order, which would split it.", "The remaining notes are on the crystal's structure and ground state.", "r²SCAN can give a metal moments that are too large, or that the real one lacks, and can choose the wrong order."], "caution": "Some of these results are doubtful; see the notes after them.", "values": {"sites": {"Y1": {"Vzz_1e21_V_per_m2": -0.85, "asymmetry": 0.91}, "Y2": {"Vzz_1e21_V_per_m2": -0.83, "asymmetry": 0.34}, "Y3": {"Vzz_1e21_V_per_m2": 0.45, "asymmetry": 0.45}, "Mg": {"Vzz_1e21_V_per_m2": -0.42, "asymmetry": 0.1, "Vzz_axis": "along b", "isotope": "25Mg", "quadrupole_coupling_size_MHz": 2.03, "highest_NQR_line_MHz": 0.607}, "Ag": {"Vzz_1e21_V_per_m2": 0.07, "asymmetry": 0.66}}}, "structure": {"cell": {"a": 5.219, "b": 20.123, "c": 5.203}, "sites": [["Y", "4c", 0, 0.0601, 0.25], ["Y", "4c", 0, 0.2494, 0.25], ["Y", "4c", 0, 0.4365, 0.25], ["Mg", "4c", 0, 0.8453, 0.25], ["Ag", "4c", 0, 0.6601, 0.25]], "relaxed_in": "r²SCAN", "starting_structure": "a calculated one from the Alexandria database"}, "ground_state": {"method": "r²SCAN", "program": "dft", "energy_above_hull_meV_per_atom": 59, "magnetic_order": "ferromagnetic", "kind_of_order_is_decided_in_this_method": false}, "notes_on_the_results": {"notes": ["At Y1, Y2, Y3 and Ag, a coarser mesh of k-points may change the gradient by up to a quarter, or by 0.04 × 10²¹ V/m² where it is small.", "Where the asymmetry is near 1, Vzz's sign and axis say little.", "The remaining notes are on the crystal's structure and ground state.", "The magnetic order is undecided, since the lowest states are too close to rank with confidence."]}, "run_times": {"this_property": ["r²SCAN single point with electric field gradients (10 atoms, 1,408 k-points, spin-polarised): 1.9 min on 16 vCPUs (Intel Xeon).", "r²SCAN single point with electric field gradients on a coarser k-mesh as a check (10 atoms, 672 k-points, spin-polarised): 1.9 min on 16 vCPUs (Intel Xeon).", "Together these used 59 vCPU-minutes."]}}